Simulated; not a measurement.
{"fragment": "H", "formula": "H", "covered_by": "H*, 26 in the cell, or 16.1 a nm²", "face": "RuAl(100)", "about": "Part of a network of reactions for the thermal atomic layer deposition of RuAl on itself. The slab was cut from the crystal at rev-vdW-DF2's lattice (a = 2.993 Å), and is 8.8 Å thick, with its lowest 57% of atoms held and Al outermost. In rev-vdW-DF2 it had the lowest surface energy of 8 endings of 5 low-index faces that aren't polar, each in its smallest cell, at chemical potentials midway between those of the film's equilibria with its two neighbouring solids. In rev-vdW-DF2's tests of this slab with Cl, CO and an adatom, a finer k-mesh than the energies' moved an energy of adsorption by up to 0.02 eV (0.9%), a wider cell (where the site was the same) by 0.02 eV (0.9%), and more held layers by 0.02 eV (1.2%), where the percentages are of those energies' mean size.", "method": "Plane-wave PAW DFT in our DFT code. rev-vdW-DF2 made the structures and vibrations, from starts that learned potentials proposed, and r²SCAN+rVV10, optB88-vdW and RPBE are single points on those structures. optB88-vdW is close kin to rev-vdW-DF2, so their agreement shows little. RPBE has no dispersion, so it binds large fragments too weakly, to the slab and to each other. A star marks what is adsorbed. Energies are electronic, with no zero-point energy unless they say so. PET-MAD ran with D3 dispersion. The slab is Al72Ru54, with its lowest 72 atoms held, in a cell of 1.61 nm² by 25 Å, with a dipole correction. Its k-mesh is 2×2 shifted for structures and 3×3 for energies, which are extrapolated from a Gaussian smearing of 0.2 eV. Each energy had a search for lower electronic states. rev-vdW-DF2's also tested for a magnet, and the other methods have spin only where it found one. In a bond or a structure the slab's atoms are marked (s) and the layer's (l), and z is from the slab's highest atom under the layer alone. Atoms count as bonded within 1.22 times the sum of their covalent radii plus 0.1 Å, and hollows of different stacking aren't told apart. Wavenumbers are with the slab held still, so by the reduced mass the stretch of a bond to one of its atoms is too low, by up to about half where that atom is much the lighter. The layer is held still too, so the stretch of a heavy atom's bond to one of its light atoms can be several times too low. The layer's copies are spectators, and whatever the equation names is added to them. Every structure has that same count, which stay whole on the slab but are arranged anew, and its energy is taken against the layer alone, as its own search arranged it, which needn't be the lowest way. What is added can squeeze the spectators into the rest of a small cell, which can cost more than on a wide face at this coverage. Only a metal atom that is added, bare or in a complex, may bond to spectators, and not if one of its ligands is their like. Any other bond to one counts as another species, and so as another step. Whether such a layer would form, or last at a process's temperature, isn't tested here.", "the_layer_alone_in_rev-vdW-DF2": {"copies_by_their_bonds": {"H to 1 Ru": 15, "H to 1 Al": 11}}, "known_errors": ["Against 9 binding energies of H, O and small molecules on Ru, Rh and Ir, derived from measurements, the mean absolute error was 0.33 eV (29% of the mean size) in rev-vdW-DF2, 0.49 (43%) in r²SCAN+rVV10, 0.33 (29%) in optB88-vdW and 0.29 (25%) in RPBE. In rev-vdW-DF2, all of them were too strong. RPBE's error is mostly that of NH₃ and two alkanes, which it binds too weakly or not at all. In rev-vdW-DF2, 7 differences between them of over 0.2 eV (0.61 on average) were 25% off, and 100% had the right sign. So rev-vdW-DF2 missed our pass mark (0.2 eV and 25%, with differences under 50% off and 85% right in sign). Trends between faces are barely tested. No measured case had a halogen, a precursor or a large ligand, or was on Mo or a compound.", "That check is of clean faces. Among spectators only two values were checked, water's binding among O on Ru and CO's barrier to burning among O on Rh (with 0.44 of a layer, against the measured 0.5), and the mean absolute error was 0.18 eV (20% of the mean size) in rev-vdW-DF2, 0.33 (37%) in r²SCAN+rVV10, 0.18 (21%) in optB88-vdW and 0.27 (30%) in RPBE. These are too few for a pass.", "A lower arrangement may exist. A fragment that is no step's reactant has seldom had such a start.", "Of 161 random states and tops on covered faces, a search twice as long from another seed found one lower by over 0.1 eV for 29 (18%), by 1.12 eV at most, and only a higher one for 25. It found one for 1 of the 2 that had none.", "In 14 random cases with no spin in the narrower cells, VASP's r²SCAN+rVV10 gave the saddles' heights over their two ends within 0.008 eV of this program's on average (1.0% of their mean size), and 0.04 eV at worst."], "search": "The learned potential PET-MAD relaxed 68 starts, and then 32 changes to the lowest. Some were set aside, as it bonded to a spectator (3 starts). Another learned potential relaxed the lowest again. DFT relaxed 4 of the proposed structures.", "reaction": "0.5 H2(g) → H*", "its_energy_eV": {"covered": {"rev-vdW-DF2": -0.27, "r²SCAN+rVV10": -0.18, "optB88-vdW": -0.31, "RPBE": -0.16, "range": "0.15 eV, 65% of their mean size (0.13 eV without RPBE)", "signs": "agree"}, "clean": {"rev-vdW-DF2": -0.19, "r²SCAN+rVV10": -0.1, "optB88-vdW": -0.25, "RPBE": -0.16}}, "rise_from_the_clean_face_eV": {"rev-vdW-DF2": -0.08, "r²SCAN+rVV10": -0.09, "optB88-vdW": -0.06, "RPBE": 0.0, "range": "0.09 eV, of values near zero (0.03 eV without RPBE)", "signs": "too near zero to tell"}, "in_rev-vdW-DF2": {"bonded": "H to 1 Ru", "bonded_on_the_clean_face": "H to 1 Al", "bonds_to_the_slab_Å": {"H1–Ru(s)": [1.67]}, "bader_charge_e": -0.44, "work_function_eV": {"the_layer_alone": 5.49, "with_it": 5.72}, "wavenumbers_cm-1": "689 727 1761", "to_the_nearest_spectators_Å": ["H1–H(l) 2.51", "H1–H(l) 2.52", "H1–H(l) 2.58"], "structure_Å": "H1 0.00 0.00 0.20; Ru(s) -0.02 -0.01 -1.46; H(l) -0.03 2.12 1.55; H(l) -0.03 -2.12 1.57; H(l) -2.19 -0.05 1.57"}, "notes": ["Some of the clean face's values are from a cell of another width."], "run_times": ["a search for a fragment's layers with the learned potential PET-MAD (164 atoms): 2,407 s on 16 vCPUs (Intel Xeon).", "anneals by molecular dynamics, and relaxations with a learned potential, and not DFT (152 atoms): 103 s on one shared H100.", "relaxations with a learned potential, and not DFT, 2 runs (152 to 153 atoms): 1 s each on one shared H100.", "rev-vdW-DF2 relaxation of a slab in our DFT code, 9 runs (152 to 153 atoms): 57 to 400 s each on 16 vCPUs (AMD EPYC, Intel Xeon).", "rev-vdW-DF2 single point on a slab in our DFT code, with a search for lower electronic states, 4 runs (152 to 153 atoms): 74 to 503 s each on 16 vCPUs (Intel Xeon).", "a search for a fragment's poses with the learned potential PET-MAD (127 atoms): 40 s on 16 vCPUs (AMD EPYC).", "a search for a fragment's poses among spectators with the learned potential PET-MAD (153 atoms): 312 s on 16 vCPUs (Intel Xeon).", "r²SCAN+rVV10 single point on a slab in our DFT code, with a search for lower electronic states, 2 runs (152 to 153 atoms): 194 to 213 s each on 16 vCPUs (AMD EPYC).", "optB88-vdW single point on a slab in our DFT code, with a search for lower electronic states, 2 runs (152 to 153 atoms): 82 to 266 s each on 16 vCPUs (AMD EPYC, Intel Xeon).", "RPBE single point on a slab in our DFT code, with a search for lower electronic states, 2 runs (152 to 153 atoms): 59 to 90 s each on 16 vCPUs (Intel Xeon).", "rev-vdW-DF2 force constants of an adsorbate by finite differences in our DFT code (153 atoms): 458 s on 16 vCPUs (Intel Xeon)."]}